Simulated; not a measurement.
{"formula": "Ba2IrPdIn4", "space_group": "Amm2", "property": "orbital make-up of the electronic states", "method": {"name": "r²SCAN, with Löwdin's projections of the states", "program": "our DFT code", "known_error": "In our tests on 61 crystals, our DFT code and VASP agreed within 0.05 eV on a centre and 1 point on a share nine times in ten, but another choice of orbitals often changes a share by 10 to 60% of itself, and typically moves a centre by 0.1 eV, or by 0.3 for an early metal's d and 0.7 for a metal's p."}, "notes": ["Our DFT code projects the states on free atoms' orbitals, made orthogonal by Löwdin's method, and our own script averages over energy, so counts and shares are approximate.", "A shell's centre is the mean energy of the middle 80% of its filled states, over all its element's atoms, and its marks are the means around their 10% and 90% points. Its count includes its share of the bonds, so a formally empty shell has one too.", "Energies are from the Fermi level, and states are counted down to −12 eV, or −17 for Ba 5p, In 5s and In 5p. A shell may have gaps between its marks, so its centre is a mean and needn't be a level. Weight in a distant band can pull a mark far out, and the centre too.", "Densities of states are of both spins, and are converged to about 5%, except beside narrow peaks and in dips. Those at the Fermi level are averaged over about 0.1 eV, so beside a steep edge they take in its tail.", "The rest of the states lies in shells that aren't named, such as most elements' outer s, or in no orbital, as between the atoms. Most metals' empty p shells aren't projected on, so their neighbours' counts and shares take in part of that weight.", "The empty d shell of Ba is projected on for the shares, and not for the counts.", "The d shell of Ba is wide enough to take in part of the neighbours' states, so its weight at the Fermi level can be too high.", "These states are calculated without spin–orbit coupling, which would split Ba 5p, In 5p and Ir 5d."], "values": {"filled_shells": {"Ba 5p": {"electrons_per_atom": 5.9, "centre_eV": -13.8, "lower_mark_eV": -14.1, "upper_mark_eV": -13.2}, "Ir 5d": {"electrons_per_atom": 8.3, "centre_eV": -2.08, "lower_mark_eV": -3.6, "upper_mark_eV": -0.9}, "Pd 4d": {"electrons_per_atom": 9.4, "centre_eV": -3.1, "lower_mark_eV": -4.1, "upper_mark_eV": -2.1}, "In 5s": {"electrons_per_atom": 1.3, "centre_eV": -5.56, "lower_mark_eV": -7.8, "upper_mark_eV": -1.7}, "In 5p": {"electrons_per_atom": 2.3, "centre_eV": -2.6, "lower_mark_eV": -7.3, "upper_mark_eV": -0.4}}, "states_at_the_fermi_level_per_eV_per_atom": 0.46, "mean_states_per_eV_per_atom_in_ranges_from_the_fermi_level": {"−1.5 to 0 eV": 0.58, "−0.3 to 0 eV": 0.45, "0 to 0.3 eV": 0.4, "0 to 1.5 eV": 0.45}, "shares_at_the_fermi_level_percent": {"In 5p": 45, "Ba 5d": 21, "Ir 5d": 15, "In 5s": 7, "Pd 4d": 4, "the rest": 8}, "states_at_the_fermi_level_per_eV_per_atom_of_its_element": {"Ba 5d": 0.39, "Ir 5d": 0.56, "Pd 4d": 0.13, "In 5s": 0.06, "In 5p": 0.42}}, "structure": {"cell": {"a": 8.05, "b": 4.556, "c": 11.653}, "sites": [["Ba", "2a", 0, 0, 0], ["Ba", "2b", 0.5, 0, 0.0989], ["Ir", "2a", 0, 0, 0.2674], ["Pd", "2b", 0.5, 0, 0.8283], ["In", "4c", 0.1899, 0, 0.718], ["In", "4c", 0.3033, 0, 0.3824]], "relaxed_in": "r²SCAN", "starting_structure": "a calculated one from the Open Quantum Materials Database"}, "ground_state": {"method": "r²SCAN", "program": "our DFT code", "energy_above_hull_meV_per_atom": 0, "magnetic_order": "none"}, "notes_on_the_results": {"notes": ["Within 1.5 eV of the Fermi level the density of states, per eV and atom and averaged over about 0.1 eV, is highest (0.74) at −1.05 eV. Within 1.5 eV of the Fermi level it is lowest (0.34) at +1.25 eV."]}, "run_times": {"this_property": ["Our DFT code, r²SCAN single point with density of states, 2 runs (8 atoms, 405 k-points, 2,048-point k-mesh for the density of states): 41 to 62 s each on 16 vCPUs (AMD EPYC).", "Of these, the runs added for the analysis of the shells (methods run: r²SCAN) used 11 vCPU-minutes.", "Of these, the runs added for the analysis of the Fermi level (methods run: r²SCAN) used 17 vCPU-minutes.", "A calculation may also rest on runs that weren't added for it."]}}